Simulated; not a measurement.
{"formula": "Ba2FeNbO6", "space_group": "Fm-3m", "property": "magnetic ground state among collinear orders", "method": {"name": "r²SCAN+U (U = 2.5 eV on Fe)", "program": "dft", "known_error": "On oxides and halides with a U in our tests, it told rightly whether a magnet has a net moment or is an antiferromagnet in 158 of 184, missed measured ordered moments by 0.3 μB on average, and gave an order to 10 of 11 that really have none. Its competing phases and elements may have used one too. Put on one zero, their energies agreed within 0.13 meV per atom in nine of ten, but about one magnetic run in fifty ended in another state."}, "notes": ["The moments are spins alone, and a site's is that within a sphere whose radius is about 0.4 of its atom's shortest bond.", "In our tests on oxides, the gap in r²SCAN with a U missed measured ones by 0.5 eV on average, and was about as often too wide as too narrow."], "caution": "Some of these results are doubtful; see the notes after them.", "values": {"magnetic_order": "antiferromagnetic", "kind_of_order_is_decided_in_this_method": true, "net_moment_μB_per_formula_unit": 0.0, "site_moments_μB": {"Fe": [4.04, -4.04], "O": [0.09, -0.09]}, "list_of_orders": [{"order": "the ground state's order (spins opposed in half of the Fe–Fe pairs at 5.74 Å)", "energy_meV_per_magnetic_atom": -24}, {"order": "spins opposed in 2/3 of the Fe–Fe pairs at 5.74 Å", "energy_meV_per_magnetic_atom": -6.0}, {"order": "parallel spins", "energy_meV_per_magnetic_atom": 0}, {"order": "no moments", "energy_meV_per_magnetic_atom": 2797}]}, "structure": {"cell": {"a": 8.12}, "sites": [["Ba", "8c", 0.25, 0.25, 0.25], ["Fe", "4a", 0, 0, 0], ["Nb", "4b", 0.5, 0.5, 0.5], ["O", "24e", 0.2535, 0, 0]], "relaxed_in": "r²SCAN+U (U = 2.5 eV on Fe)", "starting_structure": "a calculated one from the Alexandria database"}, "ground_state": {"method": "r²SCAN+U", "program": "dft", "energy_above_hull_meV_per_atom": 0}, "notes_on_the_results": {"notes": ["By their coarse meshes of k-points, the list's energies can be several meV off.", "Spins are opposed in half of the Fe–Fe pairs at 5.74 Å and in all at 8.12 Å. The spins form alternating (111) layers, 4.7 Å apart.", "This is the lowest state found from four collinear starts. The list's distances and energies, per Fe, are from rougher runs with fewer k-points, on the structure relaxed from parallel spins. With the full k-points, and relaxed only where that promised a gain, this state lies 24 meV per Fe below parallel spins. Relaxing this order promised next to no gain, so its structure is the one to which the parallel start relaxed. In the list, the state at +2797 is a metal."]}}